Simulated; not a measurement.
{"formula": "Sr3Mg2Au3Sn", "space_group": "Amm2", "property": "plasma frequency and Fermi velocity", "method": {"name": "r²SCAN", "program": "The DFT code and BoltzTraP2 26.3.1", "known_error": "In our tests on 28 metals, its plasma frequencies missed the measured ones by 13% in the median and were mostly too high, most of all in the magnets Fe and FeSn, at 1.7 and 2.6 times the measured."}, "notes": ["BoltzTraP2 interpolated the bands from 1044 irreducible k-points. The sums over the Fermi surface are at 300 K, without spin–orbit coupling. The plasma frequency is Drude's, unscreened. All electrons are taken to have one mean free path λ, which isn't calculated. Correlations that make electrons heavier are left out."], "values": {"plasma_frequency_eV": 3.11, "rms_fermi_velocity_1e5_m_per_s": 4.15, "resistivity_times_mean_free_path_1e-16_ohm_m2": 23.4, "lowest_plasma_frequency_eV": 2.05, "highest_plasma_frequency_eV": 3.93, "resistivity_times_mean_free_path_along_best_axis_1e-16_ohm_m2": 14.9, "resistivity_times_mean_free_path_along_worst_axis_1e-16_ohm_m2": 48.5}, "structure": {"cell": {"a": 4.386, "b": 13.622, "c": 7.953}, "sites": [["Sr", "2a", 0, 0, 0], ["Sr", "4d", 0, 0.1993, 0.3587], ["Mg", "4e", 0.5, 0.1181, 0.6881], ["Au", "2a", 0, 0, 0.5945], ["Au", "4e", 0.5, 0.1762, 0.0579], ["Sn", "2b", 0.5, 0, 0.3448]], "relaxed_in": "r²SCAN", "starting_structure": "a calculated one, made by putting other elements into a structure from the Materials Project or the Crystallography Open Database and relaxing it with the learned potential PET-OMat"}, "ground_state": {"method": "r²SCAN", "program": "dft", "energy_above_hull_meV_per_atom": 49, "magnetic_order": "none"}, "notes_on_the_results": {"notes": ["The plasma frequency is 3.93 eV along a, 3.04 along c and 2.05 along b, with a root mean square of 3.11. On their own k-mesh, these sums have 0.57 states per eV and atom at the Fermi level.", "The resistivity times λ is 14.9 × 10⁻¹⁶ Ω m² along a, 24.7 along c and 48.5 along b, with a harmonic mean of 23.4."]}, "run_times": {"this_property": ["r²SCAN single point with band energies (9 atoms, 180 k-points, bands at 65 k-points): 43 s on 4 vCPUs (AMD EPYC).", "r²SCAN single point with band energies, 6 runs (9 atoms, 180 k-points): from 21 s (bands at 168 k-points) to 43 s (bands at 1,044 k-points) on 16 vCPUs (AMD EPYC), summing to 3.4 min.", "BoltzTraP2, band interpolation and Boltzmann transport, 4 runs (9 atoms, 6 bands): from 4 s (65 irreducible k-points) to 11 s (1,044 irreducible k-points) on 4 vCPUs (AMD EPYC), summing to 25 s.", "Together these used 59 vCPU-minutes."]}}